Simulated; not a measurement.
{"series": "Wet etching by oxalic acid, with 3 further water molecules: MO₂(OH)–OMO₂OH", "what_changes": "the element M", "about": "These values are gathered from the members' own records, and the series may have further members that aren't given here. A pair of members is compared in the methods that have both. The methods disagree on it if two put it in opposite orders, each by more than any stated margin, and it's otherwise too close to tell if one is within that margin. Signs are counted likewise. A percentage is null where the mean size is within the margin. Agreement between methods doesn't show that they're right.", "quantities": [{"quantity": "the free-energy barrier at 25 °C, in kJ/mol, as the largest rise from the separate reactants, their complex or an intermediate", "methods_and_checks": ["Each cluster is a free molecule, whose name gives the bond that breaks after a dash, or as atoms 1 and 2 of its SMILES, and one step's rate isn't a film's etch rate. The functionals' values are def2-TZVPD single points by PySCF 2.15.1, in SMD water unless another continuum is named, on B3LYP-D4's structures, which a learned potential proposed, and with B3LYP-D4's vibrations. Any CCSD(T) is Psi4 1.11's DLPNO, with MP2's correction to the basis limit and ωB97M-V's solvation. The separate reactants are the cluster alone, and the etchant with its waters, each at 1 mol/L but for water, which is pure. Every method's barrier is along the path whose top is the lowest found by ωB97M-V, though it may start from a minimum beside that path, and every method's highest free energy is on that same path, which needn't be the lowest by the other methods. These calculations missed their check against measurements. ωB97M-V's barriers are 13 kJ/mol (17%) off on average for molecules in water, and order 49 of 53 clearly different pairs rightly, but its differences are about as far off as the measured ones are large. Against films' etch rates it's 27 kJ/mol (30%) off for Si, Ge and their compounds, and 44 (54%) too low for metals' oxides. It orders only 24 of 35 clear pairs of films rightly, and wrongly makes nitride faster than silica in dilute HF, and Ge slower than Si in H₂O₂.", "A metal starts with at most four neighbours here, fewer than it has in many solids, and so may react far more easily than its film. Its levels include its uptake of water, which is taken to be fast, so they aren't like for like with a nonmetal's. It can take up only the case's own few waters, which it shares with any second metal, so it may still have too few."], "members": [{"member": "MoO₂(OH)–OMoO₂OH", "note": "Binding first. Its record lists a doubt.", "ωB97M-V": 33.8, "PBE0-D3(BJ)": 38.9, "r²SCAN-D4": 34.4, "LC-ωPBE-D3(BJ)": 36.8, "ωB97M-V in C-PCM": 34.7}, {"member": "WO₂(OH)–OWO₂OH", "note": "Binding first.", "ωB97M-V": 37.0, "PBE0-D3(BJ)": 40.7, "r²SCAN-D4": 44.4, "LC-ωPBE-D3(BJ)": 39.7, "ωB97M-V in C-PCM": 46.2}], "agreement": {"margin": 4.0, "all methods": {"on_each_member's_sign": {"agree": 2, "disagree": 0}, "on_each_pair's_order": {"agree": 0, "disagree": 0, "too_close_to_tell": 1}}, "PBE0-D3(BJ) against ωB97M-V": {"on_each_member's_sign": {"agree": 2, "disagree": 0}, "on_each_pair's_order": {"agree": 0, "disagree": 0, "too_close_to_tell": 1}, "mean_difference": 4.4, "mean_absolute_difference_as_percent_of_the_mean_size": 12.4, "mean_absolute_difference_in_changes_between_members_as_percent_of_their_mean_size": null}, "r²SCAN-D4 against ωB97M-V": {"on_each_member's_sign": {"agree": 2, "disagree": 0}, "on_each_pair's_order": {"agree": 0, "disagree": 0, "too_close_to_tell": 1}, "mean_difference": 4.0, "mean_absolute_difference_as_percent_of_the_mean_size": 11.3, "mean_absolute_difference_in_changes_between_members_as_percent_of_their_mean_size": null}, "LC-ωPBE-D3(BJ) against ωB97M-V": {"on_each_member's_sign": {"agree": 2, "disagree": 0}, "on_each_pair's_order": {"agree": 0, "disagree": 0, "too_close_to_tell": 1}, "mean_difference": 2.85, "mean_absolute_difference_as_percent_of_the_mean_size": 8.1, "mean_absolute_difference_in_changes_between_members_as_percent_of_their_mean_size": null}, "ωB97M-V in C-PCM against ωB97M-V": {"on_each_member's_sign": {"agree": 2, "disagree": 0}, "on_each_pair's_order": {"agree": 0, "disagree": 0, "too_close_to_tell": 1}, "mean_difference": 5.05, "mean_absolute_difference_as_percent_of_the_mean_size": 14.3, "mean_absolute_difference_in_changes_between_members_as_percent_of_their_mean_size": null}}}, {"quantity": "the path's highest free energy above the separate reactants at 25 °C, in kJ/mol", "methods_and_checks": ["Each cluster is a free molecule, whose name gives the bond that breaks after a dash, or as atoms 1 and 2 of its SMILES, and one step's rate isn't a film's etch rate. The functionals' values are def2-TZVPD single points by PySCF 2.15.1, in SMD water unless another continuum is named, on B3LYP-D4's structures, which a learned potential proposed, and with B3LYP-D4's vibrations. Any CCSD(T) is Psi4 1.11's DLPNO, with MP2's correction to the basis limit and ωB97M-V's solvation. The separate reactants are the cluster alone, and the etchant with its waters, each at 1 mol/L but for water, which is pure. Every method's barrier is along the path whose top is the lowest found by ωB97M-V, though it may start from a minimum beside that path, and every method's highest free energy is on that same path, which needn't be the lowest by the other methods. These calculations missed their check against measurements. ωB97M-V's barriers are 13 kJ/mol (17%) off on average for molecules in water, and order 49 of 53 clearly different pairs rightly, but its differences are about as far off as the measured ones are large. Against films' etch rates it's 27 kJ/mol (30%) off for Si, Ge and their compounds, and 44 (54%) too low for metals' oxides. It orders only 24 of 35 clear pairs of films rightly, and wrongly makes nitride faster than silica in dilute HF, and Ge slower than Si in H₂O₂.", "A metal starts with at most four neighbours here, fewer than it has in many solids, and so may react far more easily than its film. Its levels include its uptake of water, which is taken to be fast, so they aren't like for like with a nonmetal's. It can take up only the case's own few waters, which it shares with any second metal, so it may still have too few."], "members": [{"member": "MoO₂(OH)–OMoO₂OH", "ωB97M-V": 25.9, "PBE0-D3(BJ)": 38.4, "r²SCAN-D4": 21.6, "LC-ωPBE-D3(BJ)": 25.9, "ωB97M-V in C-PCM": 13.0}, {"member": "WO₂(OH)–OWO₂OH", "ωB97M-V": -12.7, "PBE0-D3(BJ)": 1.4, "r²SCAN-D4": -15.0, "LC-ωPBE-D3(BJ)": -15.5, "ωB97M-V in C-PCM": -28.4}], "agreement": {"margin": 4.0, "all methods": {"on_each_member's_sign": {"agree": 1, "disagree": 0, "too_close_to_tell": 1}, "on_each_pair's_order": {"agree": 1, "disagree": 0}}, "PBE0-D3(BJ) against ωB97M-V": {"on_each_member's_sign": {"agree": 1, "disagree": 0, "too_close_to_tell": 1}, "on_each_pair's_order": {"agree": 1, "disagree": 0}, "mean_difference": 13.3, "mean_absolute_difference_as_percent_of_the_mean_size": 68.9, "mean_absolute_difference_in_changes_between_members_as_percent_of_their_mean_size": 4.1}, "r²SCAN-D4 against ωB97M-V": {"on_each_member's_sign": {"agree": 2, "disagree": 0}, "on_each_pair's_order": {"agree": 1, "disagree": 0}, "mean_difference": -3.3, "mean_absolute_difference_as_percent_of_the_mean_size": 17.1, "mean_absolute_difference_in_changes_between_members_as_percent_of_their_mean_size": 5.2}, "LC-ωPBE-D3(BJ) against ωB97M-V": {"on_each_member's_sign": {"agree": 2, "disagree": 0}, "on_each_pair's_order": {"agree": 1, "disagree": 0}, "mean_difference": -1.4, "mean_absolute_difference_as_percent_of_the_mean_size": 7.3, "mean_absolute_difference_in_changes_between_members_as_percent_of_their_mean_size": 7.3}, "ωB97M-V in C-PCM against ωB97M-V": {"on_each_member's_sign": {"agree": 2, "disagree": 0}, "on_each_pair's_order": {"agree": 1, "disagree": 0}, "mean_difference": -14.3, "mean_absolute_difference_as_percent_of_the_mean_size": 74.1, "mean_absolute_difference_in_changes_between_members_as_percent_of_their_mean_size": 7.3}}}, {"quantity": "the free energy of the whole reaction with the neutral reagent, between separate molecules with no explicit water at 25 °C, in kJ/mol", "methods_and_checks": ["Each cluster is a free molecule, whose name gives the bond that breaks after a dash, or as atoms 1 and 2 of its SMILES, and one step's rate isn't a film's etch rate. The functionals' values are def2-TZVPD single points by PySCF 2.15.1, in SMD water unless another continuum is named, on B3LYP-D4's structures, which a learned potential proposed, and with B3LYP-D4's vibrations. Any CCSD(T) is Psi4 1.11's DLPNO, with MP2's correction to the basis limit and ωB97M-V's solvation. The separate reactants are the cluster alone, and the etchant with its waters, each at 1 mol/L but for water, which is pure.", "Against eight measured equilibria, ωB97M-V's net reactions are 28 kJ/mol (109%) too favourable for the four in which HF replaces a borate's OH, and 6 (47%) off on average for the rest."], "members": [{"member": "MoO₂(OH)–OMoO₂OH", "ωB97M-V": 28.1, "PBE0-D3(BJ)": 31.4, "r²SCAN-D4": 30.1, "LC-ωPBE-D3(BJ)": 31.0, "CCSD(T)": 34.2, "ωB97M-V in C-PCM": 30.1}, {"member": "WO₂(OH)–OWO₂OH", "ωB97M-V": 33.6, "PBE0-D3(BJ)": 34.6, "r²SCAN-D4": 33.9, "LC-ωPBE-D3(BJ)": 35.2, "CCSD(T)": 40.0, "ωB97M-V in C-PCM": 35.3}], "agreement": {"margin": 4.0, "all methods": {"on_each_member's_sign": {"agree": 2, "disagree": 0}, "on_each_pair's_order": {"agree": 0, "disagree": 0, "too_close_to_tell": 1}}, "PBE0-D3(BJ) against ωB97M-V": {"on_each_member's_sign": {"agree": 2, "disagree": 0}, "on_each_pair's_order": {"agree": 0, "disagree": 0, "too_close_to_tell": 1}, "mean_difference": 2.15, "mean_absolute_difference_as_percent_of_the_mean_size": 7.0, "mean_absolute_difference_in_changes_between_members_as_percent_of_their_mean_size": 41.8}, "r²SCAN-D4 against ωB97M-V": {"on_each_member's_sign": {"agree": 2, "disagree": 0}, "on_each_pair's_order": {"agree": 0, "disagree": 0, "too_close_to_tell": 1}, "mean_difference": 1.15, "mean_absolute_difference_as_percent_of_the_mean_size": 3.7, "mean_absolute_difference_in_changes_between_members_as_percent_of_their_mean_size": 30.9}, "LC-ωPBE-D3(BJ) against ωB97M-V": {"on_each_member's_sign": {"agree": 2, "disagree": 0}, "on_each_pair's_order": {"agree": 1, "disagree": 0}, "mean_difference": 2.25, "mean_absolute_difference_as_percent_of_the_mean_size": 7.3, "mean_absolute_difference_in_changes_between_members_as_percent_of_their_mean_size": 23.6}, "CCSD(T) against ωB97M-V": {"on_each_member's_sign": {"agree": 2, "disagree": 0}, "on_each_pair's_order": {"agree": 1, "disagree": 0}, "mean_difference": 6.25, "mean_absolute_difference_as_percent_of_the_mean_size": 20.3, "mean_absolute_difference_in_changes_between_members_as_percent_of_their_mean_size": 5.5}, "ωB97M-V in C-PCM against ωB97M-V": {"on_each_member's_sign": {"agree": 2, "disagree": 0}, "on_each_pair's_order": {"agree": 1, "disagree": 0}, "mean_difference": 1.85, "mean_absolute_difference_as_percent_of_the_mean_size": 6.0, "mean_absolute_difference_in_changes_between_members_as_percent_of_their_mean_size": 5.5}}}]}